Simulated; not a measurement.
{"formula": "MnIn(BO3)2", "space_group": "P-1", "property": "Bader charges", "method": {"name": "r²SCAN+U (U = 1.7 eV on Mn), with Bader's analysis of the density", "program": "our DFT code", "known_error": "In our tests on over 100 crystals, our DFT code's and VASP's mean charges of an element differed by 0.01 e in the median, and by about 0.3 e at most, in perchlorates, where our DFT code's match a calculation with all the electrons."}, "notes": ["Sites are numbered by element in the order of the structure's list, and are given only where an element's atoms differ by 0.05 e or more.", "A Bader charge is not an oxidation state: in a salt it's usually smaller, and in an alloy it also counts how the atoms share the space.", "Our own script averages the atoms' charges, and gives any maximum of the density on a bond between two like atoms of a non-metal or metalloid to those atoms.", "The remaining notes are on the crystal's structure and ground state.", "In our tests on oxides, the gap in r²SCAN with a U missed measured ones by 0.5 eV on average, and was about as often too wide as too narrow.", "r²SCAN+U can choose the wrong magnetic order, or give one to a crystal that really has none."], "structure": {"cell": {"a": 4.661, "b": 4.73, "c": 5.626, "alpha": 89.87, "beta": 66.55, "gamma": 62.04}, "sites": [["Mn", "1a", 0, 0, 0], ["In", "1g", 0, 0.5, 0.5], ["B", "2i", 0.4956, 0.7575, 0.2366], ["O", "2i", 0.2042, 0.0363, 0.2335], ["O", "2i", 0.2166, 0.2231, 0.7641], ["O", "2i", 0.4985, 0.4699, 0.2517]], "relaxed_in": "r²SCAN+U (U = 1.7 eV on Mn)", "starting_structure": "a calculated one from the Alexandria database"}, "values": {"mean_charges_e": {"Mn": 1.92, "In": 2.06, "B": 2.42, "O": -1.47}, "charges_of_unlike_sites_e": {"O1": -1.46, "O2": -1.45, "O3": -1.5}, "mean_basin_volumes_Å3": {"Mn": 7.9, "In": 11.4, "B": 1.5, "O": 12.6}}, "ground_state": {"method": "r²SCAN+U", "program": "our DFT code", "energy_above_hull_meV_per_atom": 10, "magnetic_order": "antiferromagnetic"}, "run_times": {"this_property": ["Our DFT code, r²SCAN+U single point with Bader charges (20 atoms, 216 k-points, spin-polarised): 30 s on 16 vCPUs (AMD EPYC)."]}}